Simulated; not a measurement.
{"formula": "Y6PdSe5", "space_group": "C2/m", "property": "relaxed structure and formation energy", "method": {"name": "r²SCAN", "program": "dft", "known_error": "On compounds other than oxides and halides in our tests, it missed measured formation enthalpies by 0.06 eV per atom and volumes by 1.6% on average. Its competing phases and elements may have used any of our builds. Put on one zero, their energies agreed within 0.13 meV per atom in nine of ten, but about one magnetic run in fifty ended in another state."}, "notes": ["A learned potential took the relaxation's first steps, and DFT finished it. No distortion of lower symmetry was looked for, except any that an order of spins or orbitals brings, so the crystal may be unstable against one.", "The hull is built from a list of measured and predicted phases of these elements, in the same method. Most of those were relaxed by a learned potential and then loosely by DFT, which in a few left the potential's cell as it was.", "In our tests the cohesive energies of 22 transition metals missed by 0.4 eV per atom on average, and a compound carries its elements' errors in proportion.", "The states at the Fermi level are averaged over about 0.1 eV.", "A label such as Y1 counts that element's sites, in the structure's order.", "The formation energy is relative to hcp Y (ferromagnetic in r²SCAN, unlike the real metal; the moments lower that metal by about 40 meV per Y atom), fcc Pd (ferromagnetic in r²SCAN, unlike the real metal; the moments lower that metal by about 10 meV per Pd atom) and trigonal Se.", "Our list of phases has no other structure of this formula, so none was compared."], "structure": {"cell": {"a": 7.097, "b": 12.289, "c": 7.073, "beta": 109.75}, "sites": [["Y", "4i", 0.2415, 0, 0.7536], ["Y", "8j", 0.2404, 0.162, 0.2404], ["Pd", "2a", 0, 0, 0], ["Se", "2d", 0, 0.5, 0.5], ["Se", "4g", 0, 0.3348, 0], ["Se", "4h", 0, 0.1736, 0.5]], "relaxed_in": "r²SCAN", "before_relaxation": {"source": "a calculated one from the Alexandria database", "space_group": "C2/m", "cell": {"a": 7.107, "b": 12.316, "c": 7.092, "beta": 109.7}, "sites": [["Y", "4i", 0.2444, 0, 0.7518], ["Y", "8j", 0.2428, 0.164, 0.2425], ["Pd", "2a", 0, 0, 0], ["Se", "2d", 0, 0.5, 0.5], ["Se", "4g", 0, 0.335, 0], ["Se", "4h", 0, 0.1724, 0.5]]}}, "values": {"formation_energy_eV_per_atom": -1.854, "energy_above_hull_meV_per_atom": 0, "cohesive_energy_eV_per_atom": 5.31, "band_gap_eV": 0.0, "states_at_fermi_level_per_eV_per_atom": 0.3, "unenhanced_sommerfeld_coefficient_mJ_per_K2_per_mol_of_atoms": 0.7, "density_g_per_cm3": 5.92, "volume_Å3_per_atom": 24.19, "magnetic_order": "none", "dimensions_of_bonding": 3, "is_polar": false, "nearest_neighbours_Å": {"Y–Pd": 2.79, "Y–Se": 2.89}, "neighbours": {"Y1": "1 Pd at 2.83 Å and 5 Se (2 at 2.89, 2 at 2.94 and 1 at 2.97 Å)", "Y2": "1 Pd at 2.79 Å and 5 Se at 2.89 to 2.93 Å", "Pd": "6 Y (4 at 2.79 and 2 at 2.83 Å) [octahedron]", "Se1": "6 Y (4 at 2.91 and 2 at 2.97 Å)", "Se2": "6 Y (4 at 2.89 and 2 at 2.90 Å)", "Se3": "6 Y (2 at 2.90, 2 at 2.93 and 2 at 2.94 Å)"}, "shortest_distances_of_other_pairs_Å": {"Y–Y": 3.92}, "lowest_mixture_of_other_formulas": [{"formula": "Y5PdSe4", "space_group": "C2/m", "share_of_atoms": 0.833, "formation_energy_eV_per_atom": -1.8, "structure_is_from": "Alexandria"}, {"formula": "YSe", "space_group": "Fm-3m", "share_of_atoms": 0.167, "formation_energy_eV_per_atom": -2.008, "structure_is_from": "the Materials Project"}], "energy_above_that_mixture_meV_per_atom": -19}, "notes_on_the_results": {"notes": ["Through its 5 Se, each Y shares edges with 8 Y, and corners with 9 Y (Y–Se–Y 85 to 180°). That count leaves out Pd.", "The relaxed crystal is itself among the listed phases, one from Alexandria.", "No lower state came from starting with parallel spins."]}, "run_times": {"relaxation_and_ground_state": ["The learned potential PET-MAD, first guess at the structure, which DFT may not use (12 atoms): 22 s on 4 vCPUs (AMD EPYC).", "r²SCAN single point, 2 runs (12 atoms): 11 s (5×5×5 k-mesh, light settings) and 13 s (32 k-points, spin-polarised) on 4 vCPUs (AMD EPYC).", "r²SCAN single point, 3 runs (12 atoms): from 8 s (5×5×5 k-mesh, spin-polarised, light settings) to 14 s (288 k-points) on 16 vCPUs (AMD EPYC), summing to 33 s.", "r²SCAN relaxation (12 atoms, 135 k-points, 5 steps): 16 s on 16 vCPUs (AMD EPYC).", "r²SCAN single point with band energies (12 atoms, 180 k-points, bands at 230 k-points): 13 s on 16 vCPUs (AMD EPYC).", "Together these used 20 vCPU-minutes."]}}